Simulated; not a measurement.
{"formula": "CsAgCeCl6", "space_group": "P-31c", "property": "effective masses", "method": {"name": "r²SCAN+rVV10 without spin–orbit coupling or phonons, as the bare bands' conductivity masses, averaged over each edge's carriers at 300 K", "program": "The DFT code and BoltzTraP2 26.3.1"}, "notes": ["A carrier's mass is the harmonic mean over directions.", "The distance to the next band is the least at one k-point, among the states within 0.1 eV of the edge.", "A density-of-states mass gives the effective density of states at 300 K, and can lie under the conductivity mass where a band isn't parabolic.", "Values are capped at 50 mₑ. A heavier mass is only rough, and the interpolation's noise can make it far too light.", "Coordinates of k are in the reciprocal axes of the conventional cell.", "The remaining notes are on the crystal's structure and ground state.", "r²SCAN+rVV10 puts Cu's and Ag's filled d levels too high, so such a compound's gap is typically 1 to 2 eV too narrow, and can close."], "caution": "Some of these results are doubtful; see the notes after them.", "values": {"electron_mass_mₑ": "over 50", "electron_masses_by_direction_mₑ": {"in the ab plane": "over 50", "along c": "over 50"}, "electron_density_of_states_mass_mₑ": 40, "effective_density_of_conduction_states_at_300_K_per_cm3": 6.2e+21, "conduction_bottom_at": "Γ", "distance_to_the_next_conduction_band_eV": 0.0, "hole_mass_mₑ": 26, "hole_masses_by_direction_mₑ": {"in the ab plane": 20, "along c": "over 50"}, "hole_density_of_states_mass_mₑ": 17, "effective_density_of_valence_states_at_300_K_per_cm3": 1.7e+21, "valence_top_at": "near k = (0.66, −0.33, 0.36)", "distance_to_the_next_valence_band_eV": 0.0}, "structure": {"cell": {"a": 6.751, "c": 15.987}, "sites": [["Cs", "2b", 0, 0, 0], ["Ag", "2c", "1/3", "2/3", 0.25], ["Ce", "2d", "2/3", "1/3", 0.25], ["Cl", "12i", 0.0091, 0.36, 0.6526]], "relaxed_in": "r²SCAN+rVV10", "starting_structure": "a calculated one from the Alexandria database"}, "ground_state": {"method": "r²SCAN+rVV10", "program": "dft", "energy_above_hull_meV_per_atom": 59, "magnetic_order": "none"}, "notes_on_the_results": {"notes": ["The conduction band comes within 0.02 eV of its bottom at a point near k = (0.66, −0.33, 0.36) too.", "Electrons, whose edge lies at Γ: 13000 mₑ in the ab plane and 87000 along c, with a harmonic mean of 18000. Their band comes within 0.02 eV of that edge at a point near k = (0.66, −0.33, 0.36), where the gap counts as direct. Their density-of-states mass, with all bands and valleys, is 39.6 mₑ. Two bands meet at the edge, to within 5 meV.", "Holes, whose edge lies at a point near k = (0.66, −0.33, 0.36): 20.0 mₑ in the ab plane and 60 along c, with a harmonic mean of 25.7. Their density-of-states mass, with all bands and valleys, is 16.9 mₑ. At the edge's own wavevector, the next band lies 0.03 eV lower. Among the states within 0.1 eV of the edge, that vertical distance falls to zero.", "With spin–orbit coupling the conduction bottom is at a point near k = (0.67, −0.33, 0.33), so the electrons' masses may differ from these.", "The gap of these bands, 0.79 eV, is well under HSE06's with spin–orbit coupling, 1.93, so their edges may be other states than the real ones, or have other shapes.", "The conduction band may be cerium's 4f, which r²SCAN misplaces.", "The interpolation failed our checks on a uniform k-mesh of 108 points, so these masses are from one of 294, with any finer points near the band edges."], "on_the_method": {"known_error": "We have no test on bands as narrow as its electrons' and holes', whose masses depend strongly on the functional, and whose real carriers often hop as small polarons."}}, "run_times": {"this_property": ["r²SCAN+rVV10 single point with band energies, 9 runs (18 atoms, 48 k-points): from 10 s (bands at 17 k-points) to 68 s (bands at 320 k-points) on 16 vCPUs, summing to 5.7 min.", "r²SCAN+rVV10 single point with band energies, 2 runs (18 atoms, 48 k-points, bands at 2 k-points): 16 to 19 s each on 4 vCPUs (AMD EPYC).", "BoltzTraP2, band interpolation and Boltzmann transport, 2 runs (18 atoms, 18 bands): 5 s (17 irreducible k-points) and 6 s (187 irreducible k-points) on 4 vCPUs (Intel Xeon).", "Together these used 95 vCPU-minutes."]}}